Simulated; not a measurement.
{"formula": "Hf3Cu4Si4", "space_group": "Immm", "property": "optical response and colour of a metal", "method": {"name": "r²SCAN", "program": "dft", "known_error": "In our tests on 21 metals, its reflectance near 633 nm missed the measured one by 4 percentage points in the median, but by 19 to 28 in copper, TiN and AuAl₂, and in an earlier test by 38 in VN."}, "notes": ["The spectrum is that of independent particles, without local fields or spin–orbit coupling. The free electrons' damping isn't calculated, but taken as 0.1 eV. The transitions between bands are smeared by 0.1 eV, and their lifetimes, which would smooth peaks and dips, are left out.", "A reflectance is a flat surface's at normal incidence, and the colour is that of its mirror reflection in daylight. They and ε are means over polarisations. The film is free-standing and has that mean ε, and the sunlight is AM1.5G. The sphere is far smaller than the wavelength, and a value for a range is a mean over photon energy. The dip is the lowest clear local minimum from 390 to 750 nm, and its place is only rough.", "r²SCAN puts the filled d bands of Cu too high, so any transitions from them begin too low, in a true metal by some tenths of an eV.", "The lowest plasmon is taken as the first energy at which ε₁ rises through zero with an ε₂ under 2, or under 5 if that zero is sharp. The strongest peak of energy loss can lie far higher. Over 8 eV ε₁ often grazes zero, so the plasmon can be many eV wide, and another zero could have counted. Its energy hasn't been tested against measurement."], "structure": {"cell": {"a": 3.896, "b": 6.33, "c": 12.944}, "sites": [["Hf", "2a", 0, 0, 0], ["Hf", "4j", 0.5, 0, 0.3758], ["Cu", "8l", 0, 0.3069, 0.3297], ["Si", "4h", 0, 0.1919, 0.5], ["Si", "4i", 0, 0, 0.2155]], "relaxed_in": "r²SCAN", "starting_structure": "a calculated one from the Materials Project"}, "values": {"unscreened_plasma_energy_of_free_electrons_eV": 3.66, "least_unscreened_plasma_energy_over_polarisations_eV": 3.29, "polarisation_of_plasmon_and_onset": "along b", "lowest_plasmon_eV": 18.43, "interband_onset_eV": null, "reflectance_percent": {"450 nm": 52, "550 nm": 50, "633 nm": 47, "650 nm": 47}, "permittivity_at_633_nm": {"ε1": 12, "ε2": 19}, "dip_in_reflectance": {"wavelength_nm": 700, "reflectance_percent": 46}, "interband_ε2": {"0.5 eV": 43, "0.75 eV": 23, "1 eV": 20, "1.25 eV": 20, "1.5 eV": 17, "2 eV": 19, "3 eV": 19, "5 eV": 11}, "colour_CIELAB": {"L*": 76, "a*": -1, "b*": -3, "C*": 3}, "sunlight_absorbed_by_an_opaque_piece_percent": 48, "daylight_through_a_10_nm_film_percent": 21, "width_of_hyperbolic_range_eV": 0.0, "absorption_of_a_small_sphere_in_water_um2_per_um3": {"400 to 700 nm": 10, "700 to 1350 nm": 5.6}, "mean_interband_ε2_from_800_to_2500_nm": 23}, "ground_state": {"method": "r²SCAN", "program": "dft", "energy_above_hull_meV_per_atom": 2, "magnetic_order": "none"}, "notes_on_the_results": {"notes": ["The free electrons' plasma energy is 3.66 eV (3.5 along a, 4.2 along b and 3.3 along c). The plasmon is given for light polarised along b, where the crystal conducts best. That polarisation's ε₁ first rises through zero at 0.99 eV, but with an ε₂ of 22 that is too damped to count as a plasmon. The lowest zero that is sharp, or has little loss, is the plasmon at 18.43 eV.", "Up to 8 eV, the mean ε₂ of the transitions between bands has a local peak of 22 at 2.5 eV. For light polarised along b, the ε₂ of the transitions between bands is already over 1 at 0.3 eV, the lowest energy that is looked at, so no onset is given. A clear window, in which it stays under 1 just above the plasmon, is looked for only where the plasmon lies under 5 eV.", "At 633 nm, depending on the polarisation, it reflects 50% along a, 44% along b and 48% along c, a contrast of 5 points by the unrounded values.", "The absorption of a small sphere of it in water has no strong, clear peak between 0.5 and 5 eV, but rises to 45 μm² per μm³ by 5 eV. The sphere's plasmon needs ε₁ near −3.5 and a small ε₂.", "From 3.52 eV to 5.63 eV, ε₁ is negative for one polarisation and positive for another, and that is the widest of several such stretches. But to count as hyperbolic it has to be larger in size than ε₂ in both, and no such range is 0.05 eV wide. Within that stretch it comes nearest at 4.84 eV, where ε is −2.5 + 12i along a, 2.0 + 9.9i along b and −1.6 + 12i along c."]}, "run_times": {"this_property": ["r²SCAN single point with independent-particle optics (11 atoms, 432 k-points, 65 empty bands): 55 min on 4 vCPUs (Intel Xeon)."]}}